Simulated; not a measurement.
{"formula": "TiSn3O8", "space_group": "Immm", "property": "point defect", "of": {"defect": "Sn on Ti's site"}, "method": {"name": "HSE06 supercell at one k-point, with the atoms relaxed from where r²SCAN left them after a search in PBEsol, and corrected for its size, with r²SCAN's changes of energy in a larger supercell of 252 atoms", "program": "VASP 6.6.1, with our DFT code for the band gap and the permittivities, and pydefect 0.10.1 for the correction", "known_error": "This sort of defect wasn't checked systematically, but donors' levels deeper than 0.1 eV were 0.3 eV from measured ones on average, and anion vacancies' 0.5 eV; those tests had no larger supercell and no relaxation in the hybrid."}, "notes": ["Charges from +2 to −2 were calculated, in a supercell of 96 atoms whose images lie 11.3 Å apart. There, at one mean-value k-point, away from Γ, VASP relaxed 19 defect structures with PBEsol, and then, with r²SCAN, the best at each charge that the defect held. A relaxation stops, often at its first step in the second functional, once it is predicted to gain under 4 meV more in the first or 8 meV in the second, and that gain is counted. One that runs out of steps may have up to 50 meV left. The size correction (after Kumagai and Oba) uses a static permittivity of 19 to 23 by axis.", "An electron that might trap itself beside it wasn't sought. Only the nearest neighbours are listed, so longer bonds may be left out.", "In such a compound of Ti, HSE06's gap may be too wide as well as too narrow, and the levels' depths err with it.", "The remaining notes are on the crystal's structure and ground state.", "The gap in r²SCAN is typically 20 to 30% too narrow, by our tests."], "caution": "Some of these results are doubtful; see the notes after them.", "values": {"host_band_gap_eV": 3.78, "stable_charges": [0], "further_charges_may_be_stable": true, "transition_levels": []}, "structure": {"cell": {"a": 6.291, "b": 6.669, "c": 6.681}, "sites": [["Ti", "2a", 0, 0, 0], ["Sn", "2b", 0, 0.5, 0.5], ["Sn", "4f", 0.2492, 0.5, 0], ["O", "4g", 0, 0.2997, 0], ["O", "4h", 0, 0.1964, 0.5], ["O", "8m", 0.2392, 0, 0.1906]], "relaxed_in": "r²SCAN", "starting_structure": "an ordered model of a disordered alloy, made by putting other elements into a structure from the Materials Project or the Crystallography Open Database and relaxing it with the learned potential PET-OMat"}, "ground_state": {"method": "r²SCAN", "program": "our DFT code", "energy_above_hull_meV_per_atom": 28, "magnetic_order": "none"}, "notes_on_the_results": {"notes": ["VASP then relaxed the perfect cell and three of the defect's structures in HSE06, on the same lattice. The perfect cell's atoms moved by up to 0.01 Å, which gained 0.01 eV, and the defect's structures were given the same moves beforehand. The valence-band top is the perfect cell's highest level, moved by r²SCAN's step from its k-point to the true top. The gap of 3.78 eV is HSE06's by our DFT code on r²SCAN's structure, plus the 0.02 eV by which relaxing widened it at the cell's k-point. These values leave out spin–orbit coupling, which hardly changes the ground state's gap.", "The study in r²SCAN has these doubts. A hole traps itself beside it by 0.13 eV, and in the perfect crystal by 0.26 eV, so the defect hardly binds it, and the energy and levels at a charge of +1 aren't counted. The hybrid started only from its structures, so a level beside a charge of +1 isn't settled here either.", "With r²SCAN, VASP also relaxed the states that are stable or nearly so in a larger supercell, of 252 atoms whose images lie 14.8 Å apart, and corrected them likewise. That changed their energies by −0.02 eV at +1 and +0.01 eV at 0. HSE06 wasn't run in that cell, and its energies at those charges are given the same changes.", "The defect is neutral at every Fermi level, with no level found in the gap. No positive state was found to be stable in the gap (though the crossing (+1/0) lies only 0.16 eV inside the valence band). No negative state was found to be stable in the gap.", "Counting from the valence-band top, the study from r²SCAN's energies, in HSE06's gap of 3.76 eV on r²SCAN's structure, has (+1/0) at 0.13 eV. That study's energy at a charge of +1 isn't plain r²SCAN's, whose self-interaction tends to spread a carrier. The trapped hole's energy is taken from its orbital, as calculated in the same structure without that carrier. Not all of that study's levels are settled.", "At a charge of 0, it has 6 O at 2.06 Å, where Ti had 6 O at 1.97 to 2.00 Å.", "The defect's own relaxation in HSE06 gained 0.06 eV at +2, 0.03 eV at +1 and 0.01 eV at 0."]}, "run_times": {"this_property": ["Our DFT code, r²SCAN single point (12 atoms, 4×4×4 k-mesh): 6 s on 4 vCPUs (Intel Xeon Platinum 8375C).", "Our DFT code, HSE06 single point with band energies (12 atoms, 4×4×4 k-mesh, bands at 1 k-point): 25 s on 16 vCPUs (Intel Xeon).", "Our DFT code, r²SCAN single point with band energies (12 atoms, 5×5×5 k-mesh, bands at 4 k-points): 8 s on 4 vCPUs (Intel Xeon 6975P-C).", "Our DFT code, r²SCAN DFPT Γ-point phonons, permittivity and Born charges with their ground state (12 atoms, 108 k-points, further k-points of its own for the field's response): 29 s on 16 vCPUs (Intel Xeon).", "pydefect, finite-size charge corrections, 25 runs: 2 to 5 s each on 4 vCPUs, summing to 57 s.", "Its runs, timed or not, include those on the perfect crystal, and the semilocal search for the defect's structures."]}}